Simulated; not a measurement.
{"formula": "HoPdGe", "space_group": "Imm2", "property": "Bader charges", "method": {"name": "r²SCAN, with Bader's analysis of the density", "program": "our DFT code", "known_error": "In our tests on ten compounds of lanthanides with 4f in the core, our DFT code's charge on the lanthanide was 0.03 to 0.08 e higher than VASP's, and no other element's differed by more."}, "notes": ["Sites are numbered by element in the order of the structure's list, and are given only where an element's atoms differ by 0.05 e or more.", "A Bader charge is not an oxidation state: in a salt it's usually smaller, and in an alloy it also counts how the atoms share the space.", "Our own script averages the atoms' charges, and gives any maximum of the density on a bond between two like atoms of a non-metal or metalloid to those atoms.", "Electrons between the atoms, as in an electride, count as an atom's unless the density has a maximum there.", "The remaining notes are on the crystal's structure and ground state.", "Ho is calculated as trivalent, with its 4f electrons held in the core, so their moment and levels are left out. Its PAW file is pslibrary's, regenerated with an added f projector that was set by agreement with VASP."], "values": {"mean_charges_e": {"Ho": 1.64, "Pd": -1.0, "Ge": -0.64}, "charges_of_unlike_sites_e": {"Ho1": 1.64, "Ho2": 1.6, "Ho3": 1.66, "Ho4": 1.65, "Ge1": -0.57, "Ge2": -0.65, "Ge3": -0.68}, "mean_basin_volumes_Å3": {"Ho": 15.9, "Pd": 21.4, "Ge": 20.0}}, "structure": {"cell": {"a": 4.362, "b": 20.842, "c": 7.56}, "sites": [["Ho", "2a", 0, 0, 0], ["Ho", "2b", 0, 0.5, 0.0814], ["Ho", "4d", 0, 0.1672, 0.0735], ["Ho", "4d", 0, 0.3334, 0.999], ["Pd", "4d", 0, 0.1045, 0.7062], ["Pd", "4d", 0, 0.2669, 0.3658], ["Pd", "4d", 0, 0.4274, 0.7104], ["Ge", "4d", 0, 0.0647, 0.3794], ["Ge", "4d", 0, 0.2359, 0.695], ["Ge", "4d", 0, 0.407, 0.378]], "relaxed_in": "r²SCAN", "starting_structure": "a calculated one from the Materials Project"}, "ground_state": {"method": "r²SCAN", "program": "our DFT code", "energy_above_hull_meV_per_atom": 0, "magnetic_order_without_4f_moments": "none"}, "run_times": {"this_property": ["Our DFT code, r²SCAN single point with Bader charges (18 atoms, 288 k-points): 40 s on 16 vCPUs (AMD EPYC)."]}}